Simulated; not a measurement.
{"formula": "Be(OH)2", "space_group": "P2_12_12_1", "property": "phonon spectrum", "method": {"name": "harmonic phonons by finite displacements in r²SCAN", "program": "The DFT code for the forces and phonopy 4.13 for the interpolation, with our own scripts for the force constants and sums", "known_error": "In our tests of r²SCAN on insulators without moments, the highest optical frequency at Γ, without any longitudinal shift, was typically 1.3% from the measured one (91 crystals) and the entropy at 298 K 1.2% (62), with nine in ten within about 6 and 4%, but one soft polar mode was 30% too low."}, "notes": ["The force constants are from frozen waves at 10 distinct wavevectors, on a superlattice that is at least 12 Å across.", "The LO–TO splitting is from Born charges and ε∞ found by perturbation theory with r²SCAN.", "The optical frequencies at Γ are without the shift of the longitudinal modes.", "The sums over the modes are given whether or not the crystal survives to each temperature, and leave out anharmonicity and thermal expansion.", "An instability between the calculated wavevectors could be missed, as could a weak one to a uniform strain.", "The Debye temperature is that of a Debye spectrum with the same mean frequency, and can lie far from the usual one, which rests on the sound waves.", "The dispersion's lines are in the reciprocal axes of the conventional cell, and run from Γ up to the wave that doubles the primitive cell. A point with * is interpolated, which is least sure for the lowest branches, and can make a real mode imaginary. At ζ = 0 the longitudinal modes have their shift for that direction.", "Wavevectors q are in the reciprocal axes of the conventional cell.", "The remaining notes are on the crystal's structure and ground state.", "The gap in r²SCAN is typically 20 to 30% too narrow, by our tests."], "structure": {"cell": {"a": 4.506, "b": 4.632, "c": 6.964}, "sites": [["Be", "4a", 0.0373, 0.1992, 0.1265], ["O", "4a", 0.1573, 0.9059, 0.2274], ["O", "4a", 0.1811, 0.6099, 0.5513], ["H", "4a", 0.1443, 0.0781, 0.7822], ["H", "4a", 0.2277, 0.4067, 0.5701]], "relaxed_in": "r²SCAN", "starting_structure": "a measured one from the Crystallography Open Database"}, "values": {"has_imaginary_modes": false, "highest_frequency_cm-1": 3621, "optical_frequencies_at_gamma_cm-1": [112, 172, 231, 244, 253, 297, 300, 300, 353, 355, 370, 371, 382, 414, 437, 458, 462, 473, 555, 559, 596, 659, 671, 677, 687, 710, 721, 736, 737, 744, 762, 765, 771, 803, 813, 850, 866, 903, 928, 934, 943, 1085, 1103, 1107, 1116, 1129, 1135, 1136, 1176, 3489, 3489, 3529, 3531, 3560, 3561, 3571, 3582], "highest_longitudinal_frequency_at_gamma_cm-1": 3621, "frequencies_at_zone_boundary_cm-1": {"q = (0, 0, 1/2)": [99, 99, 122, 122, 161, 161, 247, 247, 259, 259, 318, 318, 389, 389, 416, 416, 428, 428, 440, 440, 501, 501, 616, 616, 644, 644, 691, 691, 722, 722, 725, 725, 756, 756, 818, 818, 824, 824, 853, 853, 931, 931, 935, 935, 1101, 1101, 1116, 1116, 1127, 1127, 1200, 1200, 3489, 3489, 3535, 3535, 3564, 3564, 3581, 3581], "q = (0, 1/2, 1/2)": [113, 113, 128, 128, 231, 231, 237, 237, 287, 287, 312, 312, 360, 360, 374, 374, 427, 427, 471, 471, 495, 495, 593, 593, 673, 673, 674, 674, 712, 712, 745, 745, 746, 746, 800, 800, 802, 802, 844, 844, 946, 946, 948, 948, 1073, 1073, 1137, 1137, 1139, 1139, 1175, 1175, 3505, 3505, 3508, 3508, 3570, 3570, 3600, 3600], "q = (1/2, 0, 1/2)": [120, 120, 126, 126, 228, 228, 242, 242, 282, 282, 288, 288, 360, 360, 383, 383, 438, 438, 455, 455, 516, 516, 618, 618, 630, 630, 693, 693, 726, 726, 741, 741, 744, 744, 780, 780, 795, 795, 863, 863, 930, 930, 932, 932, 1067, 1067, 1117, 1117, 1145, 1145, 1200, 1200, 3489, 3489, 3546, 3546, 3573, 3573, 3580, 3580], "q = (1/2, 0, 0)": [127, 127, 188, 188, 211, 211, 238, 238, 244, 244, 281, 281, 353, 353, 401, 401, 435, 435, 460, 460, 524, 524, 605, 605, 624, 624, 694, 694, 724, 724, 738, 738, 757, 757, 790, 790, 799, 799, 860, 860, 907, 907, 949, 949, 1063, 1063, 1098, 1098, 1170, 1170, 1195, 1195, 3489, 3489, 3554, 3554, 3561, 3561, 3586, 3586], "q = (0, 1/2, 0)": [132, 132, 167, 167, 213, 213, 226, 226, 285, 285, 289, 289, 354, 354, 396, 396, 441, 441, 447, 447, 508, 508, 581, 581, 654, 654, 691, 691, 713, 713, 738, 738, 760, 760, 782, 782, 815, 815, 856, 856, 926, 926, 960, 960, 1072, 1072, 1118, 1118, 1152, 1152, 1179, 1179, 3503, 3503, 3511, 3511, 3567, 3567, 3603, 3603], "q = (1/2, 1/2, 0)": [173, 173, 183, 183, 227, 227, 234, 234, 282, 282, 290, 290, 346, 346, 348, 348, 440, 440, 446, 446, 561, 561, 563, 563, 652, 652, 660, 660, 730, 730, 735, 735, 788, 788, 800, 800, 811, 811, 824, 824, 895, 895, 918, 918, 1117, 1117, 1137, 1137, 1161, 1161, 1162, 1162, 3504, 3504, 3509, 3509, 3584, 3584, 3589, 3589], "q = (1/2, 1/2, 1/2)": [194, 194, 194, 194, 227, 227, 227, 227, 289, 289, 289, 289, 325, 325, 325, 325, 456, 456, 456, 456, 559, 559, 559, 559, 657, 657, 657, 657, 736, 736, 736, 736, 794, 794, 794, 794, 813, 813, 813, 813, 906, 906, 906, 906, 1132, 1132, 1132, 1132, 1158, 1158, 1158, 1158, 3506, 3506, 3506, 3506, 3586, 3586, 3586, 3586]}, "dispersion_cm-1": {"(ζ, 0, 0)": {"ζ = 0": [0, 0, 0, 112, 172, 244, 250, 253, 297, 300, 301, 353, 355, 370, 371, 382, 414, 437, 459, 462, 473, 555, 561, 596, 659, 671, 677, 687, 710, 721, 736, 741, 744, 762, 765, 788, 803, 850, 866, 903, 912, 928, 934, 943, 1085, 1103, 1107, 1129, 1135, 1137, 1176, 1190, 3489, 3489, 3529, 3560, 3561, 3571, 3582, 3590], "ζ = 1/4*": [72, 103, 128, 145, 183, 224, 230, 257, 274, 277, 295, 316, 354, 365, 391, 394, 425, 428, 456, 472, 489, 536, 576, 611, 646, 646, 682, 697, 715, 729, 732, 741, 750, 761, 769, 785, 804, 845, 846, 886, 908, 912, 934, 964, 1080, 1084, 1092, 1106, 1150, 1169, 1184, 1192, 3488, 3489, 3539, 3557, 3558, 3570, 3583, 3589], "ζ = 1/2": [127, 127, 188, 188, 211, 211, 238, 238, 244, 244, 281, 281, 353, 353, 401, 401, 435, 435, 460, 460, 524, 524, 605, 605, 624, 624, 694, 694, 724, 724, 738, 738, 757, 757, 790, 790, 799, 799, 860, 860, 907, 907, 949, 949, 1063, 1063, 1098, 1098, 1170, 1170, 1195, 1195, 3489, 3489, 3554, 3554, 3561, 3561, 3586, 3586]}, "(0, ζ, 0)": {"ζ = 0": [0, 0, 0, 112, 172, 231, 249, 253, 300, 300, 304, 353, 355, 370, 371, 382, 414, 437, 458, 462, 474, 555, 559, 596, 659, 671, 685, 687, 710, 721, 737, 744, 757, 762, 771, 782, 813, 844, 850, 866, 903, 928, 934, 1005, 1085, 1103, 1107, 1116, 1135, 1136, 1176, 1177, 3489, 3502, 3529, 3531, 3560, 3561, 3571, 3621], "ζ = 1/4*": [74, 92, 132, 144, 200, 219, 226, 238, 278, 288, 314, 330, 338, 374, 390, 405, 416, 421, 458, 460, 486, 540, 560, 602, 651, 666, 674, 701, 713, 722, 723, 742, 757, 768, 776, 785, 807, 842, 852, 881, 884, 922, 949, 991, 1074, 1090, 1109, 1125, 1139, 1151, 1175, 1177, 3493, 3505, 3518, 3520, 3560, 3571, 3583, 3616], "ζ = 1/2": [132, 132, 167, 167, 213, 213, 226, 226, 285, 285, 289, 289, 354, 354, 396, 396, 441, 441, 447, 447, 508, 508, 581, 581, 654, 654, 691, 691, 713, 713, 738, 738, 760, 760, 782, 782, 815, 815, 856, 856, 926, 926, 960, 960, 1072, 1072, 1118, 1118, 1152, 1152, 1179, 1179, 3503, 3503, 3511, 3511, 3567, 3567, 3603, 3603]}, "(0, 0, ζ)": {"ζ = 0": [0, 0, 0, 112, 172, 231, 244, 253, 297, 300, 301, 353, 357, 370, 371, 382, 414, 458, 462, 468, 473, 555, 559, 619, 660, 671, 677, 687, 710, 721, 736, 737, 762, 765, 771, 803, 813, 831, 866, 882, 907, 928, 943, 952, 1085, 1103, 1116, 1124, 1129, 1137, 1176, 1215, 3489, 3489, 3531, 3539, 3561, 3571, 3576, 3582], "ζ = 1/4*": [59, 66, 83, 114, 160, 212, 249, 253, 269, 275, 312, 334, 376, 381, 398, 398, 407, 451, 454, 461, 479, 527, 590, 621, 651, 658, 685, 690, 713, 722, 731, 732, 757, 760, 788, 812, 827, 829, 849, 874, 917, 929, 940, 945, 1090, 1108, 1113, 1124, 1125, 1132, 1185, 1211, 3489, 3489, 3532, 3538, 3562, 3568, 3578, 3582], "ζ = 1/2": [99, 99, 122, 122, 161, 161, 247, 247, 259, 259, 318, 318, 389, 389, 416, 416, 428, 428, 440, 440, 501, 501, 616, 616, 644, 644, 691, 691, 722, 722, 725, 725, 756, 756, 818, 818, 824, 824, 853, 853, 931, 931, 935, 935, 1101, 1101, 1116, 1116, 1127, 1127, 1200, 1200, 3489, 3489, 3535, 3535, 3564, 3564, 3581, 3581]}}, "density_of_states": {"bin_width_cm-1": 200, "percent_of_modes": [8, 18, 13, 21, 13, 13, 0, 0, 0, 0, 0, 0, 0, 0, 0, 0, 0, 13, 1]}, "mean_frequency_cm-1": 1021, "mean_frequency_by_element_cm-1": {"Be": 688, "O": 482, "H": 1726}, "debye_temperature_of_the_mean_frequency_K": 1958, "widest_gap_cm-1": 2273, "branch_groups": [{"branches": 28, "range_cm-1": [0, 703], "kinetic_energy_percent": {"O": 71, "H": 15, "Be": 14}}, {"branches": 16, "range_cm-1": [710, 1005], "kinetic_energy_percent": {"Be": 47, "H": 35, "O": 18}}, {"branches": 8, "range_cm-1": [1063, 1215], "kinetic_energy_percent": {"H": 83}}, {"branches": 8, "range_cm-1": [3488, 3621], "kinetic_energy_percent": {"H": 94}}], "zero_point_energy_meV_per_atom": 189.9, "vibrational_free_energy_meV_per_atom": {"50 K": 190, "100 K": 189, "200 K": 186, "298 K": 180, "600 K": 137, "1000 K": 39}, "vibrational_entropy_J_per_K_mol_atoms": {"50 K": 0.2, "100 K": 1.3, "200 K": 4.7, "298 K": 8.4, "600 K": 18.6, "1000 K": 28.3}, "isochoric_heat_capacity_J_per_K_mol_atoms": {"50 K": 0.7, "100 K": 2.8, "200 K": 7.3, "298 K": 11.2, "600 K": 17.5, "1000 K": 20.4}, "isochoric_specific_heat_at_298_K_J_per_g_K": 1.3, "mean_on_site_force_constant_N_per_m": {"Be": 284, "O": 448, "H": 269}, "rms_displacement_along_one_axis_at_298_K_Å": {"Be": 0.084, "O": 0.09, "H": 0.145}, "rms_displacement_along_one_axis_at_0_K_Å": {"Be": 0.061, "O": 0.059, "H": 0.128}, "rms_displacement_by_axis_at_298_K_Å": {"Be": {"a": 0.084, "b": 0.084, "c": 0.085}, "O": {"a": 0.087, "b": 0.086, "c": 0.095}, "H": {"a": 0.135, "b": 0.135, "c": 0.163}}}, "measured": ["Measured: heat capacity 62.1 J/(mol K) (298 K).", "Measured: standard entropy 45.5 J/(mol K) (298 K).", "Measured: standard entropy 51.9 J/(mol K), or 10.4 J/(K·mol of atoms) (298 K).", "Measured: standard entropy 51.9 J/(mol K) (298 K)."], "ground_state": {"method": "r²SCAN", "program": "dft", "energy_above_hull_meV_per_atom": 0, "magnetic_order": "none"}, "notes_on_the_results": {"notes": ["The zone's boundary is listed only where a wave doubles the cell. The softest mode there has 79% of its kinetic energy on O and 16% on Be."]}, "run_times": {"this_property": ["r²SCAN single point, 31 runs (20 atoms, 64 k-points): 8 to 13 s each on 4 vCPUs (AMD EPYC), summing to 5.0 min.", "r²SCAN single point, 165 runs: from 6 s (40 atoms, 32 k-points) to 16 s (80 atoms, 16 k-points) on 16 vCPUs (AMD EPYC), summing to 25 min.", "r²SCAN DFPT permittivity and Born charges with their ground state (20 atoms, 72 k-points, further k-points of its own for the field's response): 9 s on 16 vCPUs (AMD EPYC).", "phonopy, phonon spectrum and thermal properties from given force constants (20 atoms): 5 s on 4 vCPUs (AMD EPYC).", "phonopy, phonon density of states from given force constants (20 atoms): 3 s on 4 vCPUs (AMD EPYC).", "phonopy, phonon dispersion from given force constants (20 atoms): 2 s on 4 vCPUs (AMD EPYC).", "Together these used 7.1 vCPU-hours."]}}